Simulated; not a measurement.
{"formula": "CaBi2O4", "space_group": "C2/c", "property": "orbital make-up of the electronic states", "method": {"name": "r²SCAN, with Löwdin's projections of the states", "program": "our DFT code", "known_error": "In our tests on 61 crystals, our DFT code and VASP agreed within 0.05 eV on a centre and 1 point on a share nine times in ten, but another choice of orbitals often changes a share by 10 to 60% of itself, and typically moves a centre by 0.1 eV, or by 0.3 for an early metal's d and 0.7 for a metal's p."}, "notes": ["Our DFT code projects the states on free atoms' orbitals, made orthogonal by Löwdin's method, and our own script averages over energy, so counts and shares are approximate.", "A shell's centre is the mean energy of the middle 80% of its filled states, over all its element's atoms, and its marks are the means around their 10% and 90% points. Its count includes its share of the bonds, so a formally empty shell has one too.", "What a shell has below the lowest energy that is counted, as in the 2s bands of N, O and F, is left out, so its count can be short.", "Energies are from the valence-band top, and states are counted down to −12 eV, or −17 for Bi 6s. A shell may have gaps between its marks, so its centre is a mean and needn't be a level. Weight in a distant band can pull a mark far out, and the centre too.", "The shares of the highest filled and the lowest empty state are means over any states that are degenerate with them. Those within 0.3 eV can differ, since a flatter band nearby can outweigh that state.", "The rest of the states lies in shells that aren't named, such as most elements' outer s, or in no orbital, as between the atoms. Most metals' empty p shells aren't projected on, so their neighbours' counts and shares take in part of that weight.", "The empty d shell of Ca is projected on for the shares, and not for the counts.", "The d shell of Ca is wide enough to take in part of the neighbours' states, so its weight in the filled states can be too high.", "These states are calculated without spin–orbit coupling, which would split Bi 6p.", "The remaining notes are on the crystal's structure and ground state.", "With spin–orbit coupling a gap in r²SCAN is usually too narrow, so it needn't be nearer the real one than the gap without."], "caution": "The crystal's structure or ground state is in some doubt; see the notes after the results.", "structure": {"cell": {"a": 16.814, "b": 11.64, "c": 12.342, "beta": 125.02}, "sites": [["Ca", "8f", 0.0469, 0.1007, 0.4188], ["Ca", "8f", 0.2066, 0.2129, 0.3365], ["Bi", "8f", 0.0624, 0.4065, 0.4395], ["Bi", "8f", 0.0844, 0.26, 0.9888], ["Bi", "8f", 0.1472, 0.0976, 0.7683], ["Bi", "8f", 0.1911, 0.4618, 0.7844], ["O", "8f", 0.004, 0.1069, 0.9242], ["O", "8f", 0.0597, 0.3657, 0.6054], ["O", "8f", 0.0644, 0.2834, 0.1392], ["O", "8f", 0.1019, 0.062, 0.2844], ["O", "8f", 0.1452, 0.2722, 0.4532], ["O", "8f", 0.1873, 0.0826, 0.6356], ["O", "8f", 0.2002, 0.4899, 0.6216], ["O", "8f", 0.2239, 0.1844, 0.1595]], "relaxed_in": "r²SCAN", "starting_structure": "a calculated one from the Materials Project"}, "values": {"filled_shells": {"Bi 6s": {"electrons_per_atom": 1.6, "centre_eV": -8.14, "lower_mark_eV": -9.8, "upper_mark_eV": -1.3}, "Bi 6p": {"electrons_per_atom": 1.5, "centre_eV": -2.94, "lower_mark_eV": -4.6, "upper_mark_eV": -0.8}, "O 2p": {"electrons_per_atom": 5.1, "centre_eV": -1.88, "lower_mark_eV": -4.5, "upper_mark_eV": -0.5}}, "shares_within_0.3_eV_of_the_valence_band_top_percent": {"O 2p": 77, "Bi 6s": 11, "Bi 6p": 9, "Ca 3d": 1, "the rest": 2}, "shares_within_0.3_eV_of_the_conduction_band_bottom_percent": {"Bi 6p": 60, "O 2p": 19, "Bi 6s": 4, "Ca 3d": 2, "the rest": 15}, "shares_of_the_highest_filled_state_percent": {"O 2p": 76, "Bi 6s": 11, "Bi 6p": 10, "Ca 3d": 1, "the rest": 2}, "shares_of_the_lowest_empty_state_percent": {"Bi 6p": 62, "O 2p": 18, "Bi 6s": 4, "Ca 3d": 1, "the rest": 14}}, "ground_state": {"method": "r²SCAN", "program": "our DFT code", "energy_above_hull_meV_per_atom": 0, "magnetic_order": "none"}, "notes_on_the_results": {"notes": ["The remaining notes are on the crystal's structure and ground state.", "Learned potentials relaxed some other structures of this formula and put them higher, and DFT didn't calculate them, so one may still be lower.", "The ground state's band edges weren't searched for again with spin–orbit coupling, so its gap with that may be too wide.", "Without spin–orbit coupling, a wide gap in r²SCAN of an oxide of Bi is typically within about 10% of the measured edge of absorption."]}, "run_times": {"this_property": ["Our DFT code, r²SCAN single point with density of states, 2 runs (56 atoms, 3×3×3 k-mesh, 7×7×7 k-mesh for the density of states): 9.2 to 12 min each on 16 vCPUs (AMD EPYC).", "Of these, the runs added for the analysis of the shells (methods run: r²SCAN) used 3.2 vCPU-hours.", "Of these, the runs added for the analysis of the band edges (methods run: r²SCAN) used 2.4 vCPU-hours.", "A calculation may also rest on runs that weren't added for it."]}}